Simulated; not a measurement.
{"series": "Dopants on 2.08% of the O sites of rutile GeO₂ (1.5×10²¹ cm⁻³)", "what_changes": "the dopant", "about": "These values are gathered from the members' own records, and the series may have further members that aren't given here. A pair of members is compared in the methods that have both. The methods disagree on it if two put it in opposite orders, each by more than any stated margin, and it's otherwise too close to tell if one is within that margin. Signs are counted likewise. A percentage is null where the mean size is within the margin. Agreement between methods doesn't show that they're right.", "quantities": [{"quantity": "free electrons for each dopant, with holes negative", "methods_and_checks": ["Plane-wave PAW calculations in VASP 6.6.1 (our patched build) of ordered supercells with the undoped lattice, on r²SCAN's structures (with rVV10 in a layered host), with no spin–orbit coupling. Our own script unfolds their bands onto the host's."], "members": [{"member": "H", "note": "In TASK its free carriers couldn't be counted reliably. In HSE06, r²SCAN and LAK its effect on the Fermi level is uncertain. In HSE06, r²SCAN and LAK it mixes so much with the band that its mass is rough.", "HSE06": 1.0, "r²SCAN": 1.0, "LAK": 1.0}, {"member": "F", "HSE06": 1.0, "r²SCAN": 1.0, "TASK": 1.0, "LAK": 1.0}, {"member": "Cl", "HSE06": 1.0, "r²SCAN": 1.0, "TASK": 1.0, "LAK": 1.0}], "agreement": {"margin": 0.15, "all methods": {"on_each_member's_sign": {"agree": 3, "disagree": 0}, "on_each_pair's_order": {"agree": 0, "disagree": 0, "too_close_to_tell": 3}}, "r²SCAN against HSE06": {"on_each_member's_sign": {"agree": 3, "disagree": 0}, "on_each_pair's_order": {"agree": 0, "disagree": 0, "too_close_to_tell": 3}, "mean_difference": 0.0, "mean_absolute_difference_as_percent_of_the_mean_size": 0.0, "mean_absolute_difference_in_changes_between_members_as_percent_of_their_mean_size": null}, "LAK against HSE06": {"on_each_member's_sign": {"agree": 3, "disagree": 0}, "on_each_pair's_order": {"agree": 0, "disagree": 0, "too_close_to_tell": 3}, "mean_difference": 0.0, "mean_absolute_difference_as_percent_of_the_mean_size": 0.0, "mean_absolute_difference_in_changes_between_members_as_percent_of_their_mean_size": null}, "TASK against HSE06": {"on_each_member's_sign": {"agree": 2, "disagree": 0}, "on_each_pair's_order": {"agree": 0, "disagree": 0, "too_close_to_tell": 1}, "mean_difference": 0.0, "mean_absolute_difference_as_percent_of_the_mean_size": 0.0, "mean_absolute_difference_in_changes_between_members_as_percent_of_their_mean_size": null}}}, {"quantity": "the change in the gap between the host's band edges, at the undoped lattice, in eV", "methods_and_checks": ["Plane-wave PAW calculations in VASP 6.6.1 (our patched build) of ordered supercells with the undoped lattice, on r²SCAN's structures (with rVV10 in a layered host), with no spin–orbit coupling. Our own script unfolds their bands onto the host's. None of these functionals has the carriers' dynamical screening, which narrows a real doped crystal's gap, and only the hybrid has part of their exchange. The gap's narrowing by carriers missed our check: for Si in β-Ga₂O₃ and Zn in GaAs, HSE06 gave only about 12% of that inferred from measurements, and the meta-GGAs about 5%. For 11 isovalent dopants in tetrahedral hosts and In₂O₃, HSE06's change of gap, with the lattice free, always had the measured sign, and a median error of 0.02 eV, or 18% (15 to 34% in the meta-GGAs). It missed our check on the differences between one host's dopants. The array's shape matters. For 147 dopants in two shapes of cell, scaled to one concentration, r²SCAN's change of gap differed by a median of 0.012 eV (28% of it), and for one in ten by over 0.04 eV, or more than its own size. The edges are the host's own, at Γ and at Γ, and each is the mean of any states that the dopant splits, at one k-point of the cell. Its own states, a split-off one or another valley may lie further into the gap."], "members": [{"member": "H", "note": "In TASK its free carriers couldn't be counted reliably. In HSE06, r²SCAN and LAK its effect on the Fermi level is uncertain. In HSE06, r²SCAN and LAK it mixes so much with the band that its mass is rough.", "HSE06": 0.184, "r²SCAN": 0.288, "TASK": 0.253, "LAK": 0.272}, {"member": "F", "HSE06": -0.197, "r²SCAN": -0.061, "TASK": -0.074, "LAK": -0.067}, {"member": "Cl", "HSE06": -0.151, "r²SCAN": -0.009, "TASK": -0.04, "LAK": -0.003}], "agreement": {"margin": 0.01, "all methods": {"on_each_member's_sign": {"agree": 2, "disagree": 0, "too_close_to_tell": 1}, "on_each_pair's_order": {"agree": 3, "disagree": 0}}, "r²SCAN against HSE06": {"on_each_member's_sign": {"agree": 2, "disagree": 0, "too_close_to_tell": 1}, "on_each_pair's_order": {"agree": 3, "disagree": 0}, "mean_difference": 0.127, "mean_absolute_difference_as_percent_of_the_mean_size": 71.8, "mean_absolute_difference_in_changes_between_members_as_percent_of_their_mean_size": 10.0}, "TASK against HSE06": {"on_each_member's_sign": {"agree": 3, "disagree": 0}, "on_each_pair's_order": {"agree": 3, "disagree": 0}, "mean_difference": 0.101, "mean_absolute_difference_as_percent_of_the_mean_size": 57.0, "mean_absolute_difference_in_changes_between_members_as_percent_of_their_mean_size": 14.2}, "LAK against HSE06": {"on_each_member's_sign": {"agree": 2, "disagree": 0, "too_close_to_tell": 1}, "on_each_pair's_order": {"agree": 3, "disagree": 0}, "mean_difference": 0.122, "mean_absolute_difference_as_percent_of_the_mean_size": 68.8, "mean_absolute_difference_in_changes_between_members_as_percent_of_their_mean_size": 15.7}}}, {"quantity": "the change in the gap once the lattice is free, in eV", "methods_and_checks": ["Plane-wave PAW calculations in VASP 6.6.1 (our patched build) of ordered supercells with the undoped lattice, on r²SCAN's structures (with rVV10 in a layered host), with no spin–orbit coupling. Our own script unfolds their bands onto the host's. None of these functionals has the carriers' dynamical screening, which narrows a real doped crystal's gap, and only the hybrid has part of their exchange. The gap's narrowing by carriers missed our check: for Si in β-Ga₂O₃ and Zn in GaAs, HSE06 gave only about 12% of that inferred from measurements, and the meta-GGAs about 5%. For 11 isovalent dopants in tetrahedral hosts and In₂O₃, HSE06's change of gap, with the lattice free, always had the measured sign, and a median error of 0.02 eV, or 18% (15 to 34% in the meta-GGAs). It missed our check on the differences between one host's dopants. The array's shape matters. For 147 dopants in two shapes of cell, scaled to one concentration, r²SCAN's change of gap differed by a median of 0.012 eV (28% of it), and for one in ten by over 0.04 eV, or more than its own size. The edges are the host's own, at Γ and at Γ, and each is the mean of any states that the dopant splits, at one k-point of the cell. Its own states, a split-off one or another valley may lie further into the gap. To that is added the undoped host's change of gap, in r²SCAN, under the strain that would free the doped cell."], "members": [{"member": "H", "note": "In TASK its free carriers couldn't be counted reliably. In HSE06, r²SCAN and LAK its effect on the Fermi level is uncertain. In HSE06, r²SCAN and LAK it mixes so much with the band that its mass is rough.", "HSE06": 0.047, "r²SCAN": 0.15, "TASK": 0.116, "LAK": 0.135}, {"member": "F", "HSE06": -0.384, "r²SCAN": -0.248, "TASK": -0.261, "LAK": -0.254}, {"member": "Cl", "HSE06": -0.531, "r²SCAN": -0.39, "TASK": -0.42, "LAK": -0.384}], "agreement": {"margin": 0.01, "all methods": {"on_each_member's_sign": {"agree": 3, "disagree": 0}, "on_each_pair's_order": {"agree": 3, "disagree": 0}}, "r²SCAN against HSE06": {"on_each_member's_sign": {"agree": 3, "disagree": 0}, "on_each_pair's_order": {"agree": 3, "disagree": 0}, "mean_difference": 0.127, "mean_absolute_difference_as_percent_of_the_mean_size": 39.5, "mean_absolute_difference_in_changes_between_members_as_percent_of_their_mean_size": 6.6}, "TASK against HSE06": {"on_each_member's_sign": {"agree": 3, "disagree": 0}, "on_each_pair's_order": {"agree": 3, "disagree": 0}, "mean_difference": 0.101, "mean_absolute_difference_as_percent_of_the_mean_size": 31.5, "mean_absolute_difference_in_changes_between_members_as_percent_of_their_mean_size": 9.3}, "LAK against HSE06": {"on_each_member's_sign": {"agree": 3, "disagree": 0}, "on_each_pair's_order": {"agree": 3, "disagree": 0}, "mean_difference": 0.122, "mean_absolute_difference_as_percent_of_the_mean_size": 37.9, "mean_absolute_difference_in_changes_between_members_as_percent_of_their_mean_size": 10.2}}}, {"quantity": "the Fermi level's depth into the conduction band, in eV", "methods_and_checks": ["Plane-wave PAW calculations in VASP 6.6.1 (our patched build) of ordered supercells with the undoped lattice, on r²SCAN's structures (with rVV10 in a layered host), with no spin–orbit coupling. Our own script unfolds their bands onto the host's. The rise of the absorption edge, or of the Fermi level over the valence edge, missed our check: for 10 donors in oxides and GaN, HSE06's was always above the measured one, by a median of 0.24 eV, or 82%, and the meta-GGAs' by 0.23 to 0.29 eV. It had the right order in 39 of the 41 pairs of one lab's samples that differ by over 0.05 eV. Between two shapes of cell, for 120 donors and acceptors in r²SCAN, the dopant's effect on the Fermi level differed by a median of 0.006 eV (2% of its depth), and for one in ten by over 0.04 eV (9%). Its effect on the mass differed by under 4% of the mass for nine in ten."], "members": [{"member": "H", "note": "In TASK its free carriers couldn't be counted reliably. In HSE06, r²SCAN and LAK its effect on the Fermi level is uncertain. In HSE06, r²SCAN and LAK it mixes so much with the band that its mass is rough.", "HSE06": 0.898, "r²SCAN": 0.848, "LAK": 0.814}, {"member": "F", "HSE06": 1.323, "r²SCAN": 1.261, "TASK": 1.189, "LAK": 1.236}, {"member": "Cl", "HSE06": 1.318, "r²SCAN": 1.255, "TASK": 1.181, "LAK": 1.23}], "agreement": {"margin": 0.03, "all methods": {"on_each_member's_sign": {"agree": 3, "disagree": 0}, "on_each_pair's_order": {"agree": 2, "disagree": 0, "too_close_to_tell": 1}}, "r²SCAN against HSE06": {"on_each_member's_sign": {"agree": 3, "disagree": 0}, "on_each_pair's_order": {"agree": 2, "disagree": 0, "too_close_to_tell": 1}, "mean_difference": -0.0583, "mean_absolute_difference_as_percent_of_the_mean_size": 4.9, "mean_absolute_difference_in_changes_between_members_as_percent_of_their_mean_size": 3.1}, "LAK against HSE06": {"on_each_member's_sign": {"agree": 3, "disagree": 0}, "on_each_pair's_order": {"agree": 2, "disagree": 0, "too_close_to_tell": 1}, "mean_difference": -0.0863, "mean_absolute_difference_as_percent_of_the_mean_size": 7.3, "mean_absolute_difference_in_changes_between_members_as_percent_of_their_mean_size": 0.9}, "TASK against HSE06": {"on_each_member's_sign": {"agree": 2, "disagree": 0}, "on_each_pair's_order": {"agree": 0, "disagree": 0, "too_close_to_tell": 1}, "mean_difference": -0.135, "mean_absolute_difference_as_percent_of_the_mean_size": 10.3, "mean_absolute_difference_in_changes_between_members_as_percent_of_their_mean_size": null}}}, {"quantity": "the electrons' optical mass, in free electron masses", "methods_and_checks": ["Plane-wave PAW calculations in VASP 6.6.1 (our patched build) of ordered supercells with the undoped lattice, on r²SCAN's structures (with rVV10 in a layered host), with no spin–orbit coupling. Our own script unfolds their bands onto the host's. The masses missed our check against measured plasma energies: for 10 pairs of host and dopant, HSE06's median error was 32%, and the meta-GGAs' 19 to 34%. In HSE06, Mo in In₂O₃ got no mass, and counts as a miss. P in Ge was within 1%, Sn in In₂O₃ about 10% too light, C in GaAs 45% too heavy, and Nb in SrTiO₃ 65% too light. Two labs' masses for Al in ZnO themselves differ by a factor of 1.8. Between two shapes of cell, for 120 donors and acceptors in r²SCAN, the dopant's effect on the Fermi level differed by a median of 0.006 eV (2% of its depth), and for one in ten by over 0.04 eV (9%). Its effect on the mass differed by under 4% of the mass for nine in ten."], "members": [{"member": "H", "note": "In TASK its free carriers couldn't be counted reliably. In HSE06, r²SCAN and LAK its effect on the Fermi level is uncertain. In HSE06, r²SCAN and LAK it mixes so much with the band that its mass is rough.", "HSE06": 0.729, "r²SCAN": 0.779, "LAK": 0.827}, {"member": "F", "HSE06": 0.461, "r²SCAN": 0.498, "TASK": 0.506, "LAK": 0.497}, {"member": "Cl", "HSE06": 0.458, "r²SCAN": 0.494, "TASK": 0.503, "LAK": 0.493}], "agreement": {"margin": 0.06, "all methods": {"on_each_member's_sign": {"agree": 3, "disagree": 0}, "on_each_pair's_order": {"agree": 2, "disagree": 0, "too_close_to_tell": 1}}, "r²SCAN against HSE06": {"on_each_member's_sign": {"agree": 3, "disagree": 0}, "on_each_pair's_order": {"agree": 2, "disagree": 0, "too_close_to_tell": 1}, "mean_difference": 0.041, "mean_absolute_difference_as_percent_of_the_mean_size": 7.5, "mean_absolute_difference_in_changes_between_members_as_percent_of_their_mean_size": 5.2}, "LAK against HSE06": {"on_each_member's_sign": {"agree": 3, "disagree": 0}, "on_each_pair's_order": {"agree": 2, "disagree": 0, "too_close_to_tell": 1}, "mean_difference": 0.0563, "mean_absolute_difference_as_percent_of_the_mean_size": 10.3, "mean_absolute_difference_in_changes_between_members_as_percent_of_their_mean_size": 23.2}, "TASK against HSE06": {"on_each_member's_sign": {"agree": 2, "disagree": 0}, "on_each_pair's_order": {"agree": 0, "disagree": 0, "too_close_to_tell": 1}, "mean_difference": 0.045, "mean_absolute_difference_as_percent_of_the_mean_size": 9.8, "mean_absolute_difference_in_changes_between_members_as_percent_of_their_mean_size": null}}}, {"quantity": "the electrons' optical mass over that of the undoped host's rigid bands with as many, less one, in %", "methods_and_checks": ["Plane-wave PAW calculations in VASP 6.6.1 (our patched build) of ordered supercells with the undoped lattice, on r²SCAN's structures (with rVV10 in a layered host), with no spin–orbit coupling. Our own script unfolds their bands onto the host's. Between two shapes of cell, for 120 donors and acceptors in r²SCAN, the dopant's effect on the Fermi level differed by a median of 0.006 eV (2% of its depth), and for one in ten by over 0.04 eV (9%). Its effect on the mass differed by under 4% of the mass for nine in ten."], "members": [{"member": "H", "note": "In TASK its free carriers couldn't be counted reliably. In HSE06, r²SCAN and LAK its effect on the Fermi level is uncertain. In HSE06, r²SCAN and LAK it mixes so much with the band that its mass is rough.", "HSE06": 55.0, "r²SCAN": 59.0, "LAK": 69.0}, {"member": "F", "HSE06": -2.0, "r²SCAN": 1.0, "TASK": 1.0, "LAK": 2.0}, {"member": "Cl", "HSE06": -3.0, "r²SCAN": 1.0, "TASK": 1.0, "LAK": 1.0}], "agreement": {"margin": 8.0, "all methods": {"on_each_member's_sign": {"agree": 1, "disagree": 0, "too_close_to_tell": 2}, "on_each_pair's_order": {"agree": 2, "disagree": 0, "too_close_to_tell": 1}}, "r²SCAN against HSE06": {"on_each_member's_sign": {"agree": 1, "disagree": 0, "too_close_to_tell": 2}, "on_each_pair's_order": {"agree": 2, "disagree": 0, "too_close_to_tell": 1}, "mean_difference": 3.67, "mean_absolute_difference_as_percent_of_the_mean_size": 18.3, "mean_absolute_difference_in_changes_between_members_as_percent_of_their_mean_size": 1.7}, "LAK against HSE06": {"on_each_member's_sign": {"agree": 1, "disagree": 0, "too_close_to_tell": 2}, "on_each_pair's_order": {"agree": 2, "disagree": 0, "too_close_to_tell": 1}, "mean_difference": 7.33, "mean_absolute_difference_as_percent_of_the_mean_size": 36.7, "mean_absolute_difference_in_changes_between_members_as_percent_of_their_mean_size": 17.2}, "TASK against HSE06": {"on_each_member's_sign": {"agree": 0, "disagree": 0, "too_close_to_tell": 2}, "on_each_pair's_order": {"agree": 0, "disagree": 0, "too_close_to_tell": 1}, "mean_difference": 3.5, "mean_absolute_difference_as_percent_of_the_mean_size": null, "mean_absolute_difference_in_changes_between_members_as_percent_of_their_mean_size": null}}}, {"quantity": "the rise of the vertical absorption edge with electrons, at the undoped lattice, in eV", "methods_and_checks": ["Plane-wave PAW calculations in VASP 6.6.1 (our patched build) of ordered supercells with the undoped lattice, on r²SCAN's structures (with rVV10 in a layered host), with no spin–orbit coupling. Our own script unfolds their bands onto the host's. None of these functionals has the carriers' dynamical screening, which narrows a real doped crystal's gap, and only the hybrid has part of their exchange. The rise of the absorption edge, or of the Fermi level over the valence edge, missed our check: for 10 donors in oxides and GaN, HSE06's was always above the measured one, by a median of 0.24 eV, or 82%, and the meta-GGAs' by 0.23 to 0.29 eV. It had the right order in 39 of the 41 pairs of one lab's samples that differ by over 0.05 eV."], "members": [{"member": "H", "note": "In TASK its free carriers couldn't be counted reliably. In HSE06, r²SCAN and LAK its effect on the Fermi level is uncertain. In HSE06, r²SCAN and LAK it mixes so much with the band that its mass is rough.", "HSE06": 1.32, "r²SCAN": 1.369, "LAK": 1.323}, {"member": "F", "HSE06": 1.363, "r²SCAN": 1.433, "TASK": 1.357, "LAK": 1.405}, {"member": "Cl", "HSE06": 1.405, "r²SCAN": 1.481, "TASK": 1.383, "LAK": 1.464}], "agreement": {"margin": 0.03, "all methods": {"on_each_member's_sign": {"agree": 3, "disagree": 0}, "on_each_pair's_order": {"agree": 2, "disagree": 0, "too_close_to_tell": 1}}, "r²SCAN against HSE06": {"on_each_member's_sign": {"agree": 3, "disagree": 0}, "on_each_pair's_order": {"agree": 3, "disagree": 0}, "mean_difference": 0.065, "mean_absolute_difference_as_percent_of_the_mean_size": 4.8, "mean_absolute_difference_in_changes_between_members_as_percent_of_their_mean_size": 31.8}, "LAK against HSE06": {"on_each_member's_sign": {"agree": 3, "disagree": 0}, "on_each_pair's_order": {"agree": 3, "disagree": 0}, "mean_difference": 0.0347, "mean_absolute_difference_as_percent_of_the_mean_size": 2.5, "mean_absolute_difference_in_changes_between_members_as_percent_of_their_mean_size": 65.9}, "TASK against HSE06": {"on_each_member's_sign": {"agree": 2, "disagree": 0}, "on_each_pair's_order": {"agree": 0, "disagree": 0, "too_close_to_tell": 1}, "mean_difference": -0.014, "mean_absolute_difference_as_percent_of_the_mean_size": 1.0, "mean_absolute_difference_in_changes_between_members_as_percent_of_their_mean_size": 38.1}}}, {"quantity": "the lattice's mean linear strain over the dopants' density, in Å³", "methods_and_checks": ["r²SCAN in VASP 6.6.1 (our patched build): the stress of an ordered supercell, relaxed at the undoped lattice, over the host's stiffness. Against measured lattices, for 17 dopants in Si, Ge, diamond, GaAs, GaSb and two oxides, the median error in the strain over the dopants' density was 0.25 Å³, or 9%, with every sign right, which passed our check. In those oxides, Nb's in SrTiO₃ was 1% too large, and Sn's in In₂O₃ 37% too small. It has no layered host."], "members": [{"member": "H", "note": "In TASK its free carriers couldn't be counted reliably. In HSE06, r²SCAN and LAK its effect on the Fermi level is uncertain. In HSE06, r²SCAN and LAK it mixes so much with the band that its mass is rough.", "r²SCAN": 2.4}, {"member": "F", "r²SCAN": 2.96}, {"member": "Cl", "r²SCAN": 6.45}]}, {"quantity": "the scattering potential for electrons, in eV Å³", "methods_and_checks": ["Plane-wave PAW calculations in VASP 6.6.1 (our patched build) of ordered supercells with the undoped lattice, on r²SCAN's structures (with rVV10 in a layered host), with no spin–orbit coupling. Our own script unfolds their bands onto the host's. The array folds host states near the conduction edge onto each other, and the dopant's self-consistent potential mixes them. The scattering potential is the root-mean-square matrix element between those that first become nearly level, about 1.54 eV from the edge and 0.73 Å⁻¹ apart, times the cell's volume. Where a second band is nearly level at the same wavevector, the mean includes the element with it too, which may be zero by symmetry. In the Born approximation the rate of scattering between them goes as its square. It isn't a mobility, and says nothing of scattering between other states. It's left out where the dopant mixes them strongly with further levels. It hasn't been checked against measurements."], "members": [{"member": "F", "HSE06": 30.0, "r²SCAN": 25.0, "TASK": 26.0, "LAK": 29.0}, {"member": "Cl", "HSE06": 77.0, "r²SCAN": 66.0, "TASK": 72.0, "LAK": 67.0}], "agreement": {"margin": 10.0, "all methods": {"on_each_member's_sign": {"agree": 2, "disagree": 0}, "on_each_pair's_order": {"agree": 1, "disagree": 0}}, "r²SCAN against HSE06": {"on_each_member's_sign": {"agree": 2, "disagree": 0}, "on_each_pair's_order": {"agree": 1, "disagree": 0}, "mean_difference": -8.0, "mean_absolute_difference_as_percent_of_the_mean_size": 15.0, "mean_absolute_difference_in_changes_between_members_as_percent_of_their_mean_size": 12.8}, "TASK against HSE06": {"on_each_member's_sign": {"agree": 2, "disagree": 0}, "on_each_pair's_order": {"agree": 1, "disagree": 0}, "mean_difference": -4.5, "mean_absolute_difference_as_percent_of_the_mean_size": 8.4, "mean_absolute_difference_in_changes_between_members_as_percent_of_their_mean_size": 2.1}, "LAK against HSE06": {"on_each_member's_sign": {"agree": 2, "disagree": 0}, "on_each_pair's_order": {"agree": 1, "disagree": 0}, "mean_difference": -5.5, "mean_absolute_difference_as_percent_of_the_mean_size": 10.3, "mean_absolute_difference_in_changes_between_members_as_percent_of_their_mean_size": 19.1}}}]}